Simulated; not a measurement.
{"formula": "HfNb2Si2", "space_group": "P4/mbm", "property": "orbital make-up of the electronic states", "method": {"name": "r²SCAN, with Löwdin's projections of the states", "program": "our DFT code", "known_error": "In our tests on 61 crystals, our DFT code and VASP agreed within 0.05 eV on a centre and 1 point on a share nine times in ten, but another choice of orbitals often changes a share by 10 to 60% of itself, and typically moves a centre by 0.1 eV, or by 0.3 for an early metal's d and 0.7 for a metal's p."}, "notes": ["Our DFT code projects the states on free atoms' orbitals, made orthogonal by Löwdin's method, and our own script averages over energy, so counts and shares are approximate.", "A shell's centre is the mean energy of the middle 80% of its filled states, over all its element's atoms, and its marks are the means around their 10% and 90% points. Its count includes its share of the bonds, so a formally empty shell has one too.", "Energies are from the Fermi level, and states are counted down to −17 eV. A shell may have gaps between its marks, so its centre is a mean and needn't be a level. Weight in a distant band can pull a mark far out, and the centre too.", "Densities of states are of both spins, and are converged to about 5%, except beside narrow peaks and in dips. Those at the Fermi level are averaged over about 0.1 eV, so beside a steep edge they take in its tail.", "The rest of the states lies in shells that aren't named, such as most elements' outer s, or in no orbital, as between the atoms. Most metals' empty p shells aren't projected on, so their neighbours' counts and shares take in part of that weight.", "These states are calculated without spin–orbit coupling, which would split Hf 5d."], "structure": {"cell": {"a": 6.849, "c": 3.497}, "sites": [["Hf", "2a", 0, 0, 0], ["Nb", "4h", 0.1712, 0.6712, 0.5], ["Si", "4g", 0.3753, 0.8753, 0]], "relaxed_in": "r²SCAN", "starting_structure": "a calculated one from the Open Quantum Materials Database"}, "values": {"filled_shells": {"Hf 5d": {"electrons_per_atom": 3.0, "centre_eV": -2.53, "lower_mark_eV": -6.3, "upper_mark_eV": -0.9}, "Nb 4d": {"electrons_per_atom": 4.5, "centre_eV": -2.7, "lower_mark_eV": -6.3, "upper_mark_eV": -0.9}, "Si 3p": {"electrons_per_atom": 2.8, "centre_eV": -4.06, "lower_mark_eV": -7.0, "upper_mark_eV": -2.1}}, "states_at_the_fermi_level_per_eV_per_atom": 0.21, "mean_states_per_eV_per_atom_in_ranges_from_the_fermi_level": {"−1.5 to 0 eV": 0.48, "−0.3 to 0 eV": 0.2, "0 to 0.3 eV": 0.23, "0 to 1.5 eV": 0.58}, "shares_at_the_fermi_level_percent": {"Nb 4d": 59, "Hf 5d": 27, "Si 3p": 8, "the rest": 5}, "states_at_the_fermi_level_per_eV_per_atom_of_its_element": {"Hf 5d": 0.28, "Nb 4d": 0.31, "Si 3p": 0.044}}, "ground_state": {"method": "r²SCAN", "program": "our DFT code", "energy_above_hull_meV_per_atom": 10, "magnetic_order": "none"}, "notes_on_the_results": {"notes": ["Within 1.5 eV of the Fermi level the density of states, per eV and atom and averaged over about 0.1 eV, is highest (0.96) at −1.25 eV. It stays above half of that from −2.63 to −0.83 eV, which reaches beyond those 1.5 eV. Within 1.5 eV of the Fermi level it is lowest (0.19) at −0.15 eV."]}, "run_times": {"this_property": ["Our DFT code, r²SCAN single point with density of states (10 atoms, 250 k-points, 1,900-point k-mesh for the density of states): 20 s on 16 vCPUs (AMD EPYC)."]}}